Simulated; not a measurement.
{"formula": "Ca2MgSi2", "space_group": "P4/mbm", "property": "relaxed structure and formation energy", "method": {"name": "r²SCAN", "program": "dft", "known_error": "On alloys and other crystals with few anions or none in our tests, it missed measured formation enthalpies by 0.05 eV per atom and volumes by 1.5% on average. Its competing phases and elements may have used any of our builds. Put on one zero, their energies agreed within 0.13 meV per atom in nine of ten, but about one magnetic run in fifty ended in another state."}, "notes": ["A learned potential took the relaxation's first steps, and DFT finished it. No distortion of lower symmetry was looked for, except any that an order of spins or orbitals brings, so the crystal may be unstable against one.", "The hull is built from a list of measured and predicted phases of these elements, in the same method. Most of those were relaxed by a learned potential and then loosely by DFT, which in a few left the potential's cell as it was.", "The states at the Fermi level are averaged over about 0.1 eV.", "The formation energy is relative to fcc Ca, hcp Mg and diamond Si.", "Our list of phases has no other structure of this formula, so none was compared."], "caution": "Some of these results are doubtful; see the notes after them.", "values": {"formation_energy_eV_per_atom": -0.458, "energy_above_hull_meV_per_atom": 87, "cohesive_energy_eV_per_atom": 3.5, "band_gap_eV": 0.0, "states_at_fermi_level_per_eV_per_atom": 0.46, "unenhanced_sommerfeld_coefficient_mJ_per_K2_per_mol_of_atoms": 1.09, "density_g_per_cm3": 2.27, "volume_Å3_per_atom": 23.49, "magnetic_order": "ferromagnetic", "kind_of_order_is_decided_in_this_method": true, "net_moment_μB_per_formula_unit": 0.52, "dimensions_of_bonding": 3, "is_polar": false, "nearest_neighbours_Å": {"Si–Si": 2.38, "Mg–Si": 2.9, "Ca–Si": 3.1}, "neighbours": {"Ca": "6 Si at 3.10 Å, 4 Mg at 3.49 Å and 5 Ca (1 at 3.57 and 4 at 3.78 Å)", "Mg": "4 Si at 2.90 Å and 8 Ca at 3.49 Å", "Si": "1 Si at 2.38 Å, 2 Mg at 2.90 Å and 6 Ca at 3.10 Å"}, "lowest_mixture_of_other_formulas": [{"formula": "CaMgSi", "space_group": "Pnma", "share_of_atoms": 0.6, "formation_energy_eV_per_atom": -0.503, "structure_is_from": "the Materials Project"}, {"formula": "CaSi", "space_group": "Cmcm", "share_of_atoms": 0.4, "formation_energy_eV_per_atom": -0.609, "structure_is_from": "the Materials Project"}], "energy_above_that_mixture_meV_per_atom": 87}, "structure": {"cell": {"a": 7.238, "c": 4.483}, "sites": [["Ca", "4g", 0.1745, 0.6745, 0], ["Mg", "2b", 0, 0, 0.5], ["Si", "4h", 0.3835, 0.8835, 0.5]], "relaxed_in": "r²SCAN", "before_relaxation": {"source": "a calculated one from the Alexandria database", "space_group": "P4/mbm", "cell": {"a": 7.297, "c": 4.428}, "sites": [["Ca", "4g", 0.1769, 0.6769, 0], ["Mg", "2b", 0, 0, 0.5], ["Si", "4h", 0.3846, 0.8846, 0.5]]}}, "notes_on_the_results": {"notes": ["DFT often gives a metal weak moments that the real one lacks, so this one's may not be real."]}, "run_times": {"relaxation_and_ground_state": ["The learned potential PET-MAD, first guess at the structure, which DFT may not use (10 atoms): 13 s on 4 vCPUs (Intel Xeon).", "r²SCAN single point, 10 runs: from 8 s (10 atoms, 128 k-points, light settings) to 42 s (10 atoms, 128 k-points, spin-polarised, light settings) on 4 vCPUs (Intel Xeon), summing to 3.9 min.", "r²SCAN single point, 2 runs (spin-polarised): 6 s (10 atoms, 384 k-points) and 21 s (20 atoms, 64 k-points, light settings) on 16 vCPUs.", "r²SCAN relaxation, 2 runs (10 atoms, 160 k-points, 4 steps): 4 s and 13 s (spin-polarised) on 16 vCPUs.", "r²SCAN single point with band energies (10 atoms, 384 k-points, bands at 118 k-points, spin-polarised): 8 s on 16 vCPUs (AMD EPYC).", "Together these used 30 vCPU-minutes."]}}